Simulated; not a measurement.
{"formula": "Zr4ON", "space_group": "C2/c", "property": "band gap", "method": {"name": "HSE06, without phonons or spin–orbit coupling", "program": "dft", "known_error": "In our tests HSE06 closed several narrow gaps, of up to 0.3 eV, and an optical one of 0.75 eV. A zero can also be false where the real crystal has a lower symmetry."}, "notes": ["The calculation keeps the crystal's symmetry, so it could miss a gap that needs orbitals or charges to order, or atoms to pair."], "values": {"band_gap_eV": 0.0}, "structure": {"cell": {"a": 6.541, "b": 13.012, "c": 5.589, "beta": 125.64}, "sites": [["Zr", "8f", 0.2409, 0.0591, 0.2425], ["Zr", "8f", 0.2502, 0.1859, 0.7458], ["O", "4e", 0, 0.4413, 0.25], ["N", "4e", 0, 0.9357, 0.25]], "relaxed_in": "r²SCAN", "starting_structure": "a calculated one from the Alexandria database"}, "ground_state": {"method": "r²SCAN", "program": "dft", "energy_above_hull_meV_per_atom": 127, "band_gap_eV": 0.0, "magnetic_order": "none"}, "notes_on_the_results": {"notes": ["The remaining notes are on the crystal's structure and ground state.", "Another structure of this formula, one from Alexandria in space group I4_1md, lies 106 meV per atom below the crystal."]}, "run_times": {"this_property": ["HSE06 single point with band energies (12 atoms, 80 k-points, bands at 9 k-points): 26 s on 16 vCPUs (AMD EPYC)."]}}